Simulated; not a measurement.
{"formula": "Co6NiP4", "space_group": "P-6m2", "property": "relaxed structure and formation energy", "method": {"name": "r²SCAN", "program": "dft", "known_error": "On magnetic metals in our tests, it missed measured formation enthalpies by 0.08 eV per atom and volumes by 2% on average. Its competing phases and elements may have used any of our builds. Put on one zero, their energies agreed within 0.13 meV per atom in nine of ten, but about one magnetic run in fifty ended in another state."}, "notes": ["A learned potential took the relaxation's first steps, and DFT finished it. No distortion of lower symmetry was looked for, except any that an order of spins or orbitals brings, so the crystal may be unstable against one.", "The hull is built from a list of measured and predicted phases of these elements, in the same method. Most of those were relaxed by a learned potential and then loosely by DFT, which in a few left the potential's cell as it was.", "In our tests the cohesive energies of 22 transition metals missed by 0.4 eV per atom on average, and a compound carries its elements' errors in proportion.", "The states at the Fermi level are averaged over about 0.1 eV.", "A label such as Co1 counts that element's sites, in the structure's order.", "Our list of phases has no other structure of this formula, so none was compared.", "r²SCAN puts the magnetic metals Cr, Fe and Co too low in energy beside many of their compounds, so one that has been made can seem unstable, most of all where that element is among its competing phases. In our tests, the formation energies of CoSb, Co₂P, Zr₂Co, HfCo₂, FeGe, FeSi and Cr₃Si lay about 0.1 to 0.2 eV per atom above measured ones, but those of Pt's alloys with Cr or Fe (CrPt₃, FePt, FePt₃ and Fe₃Pt) lay about as far below.", "r²SCAN can give a metal moments that are too large, or that the real one lacks, and can choose the wrong order."], "caution": "Some of these results are doubtful; see the notes after them.", "structure": {"cell": {"a": 6.524, "c": 3.205}, "sites": [["Co", "3j", 0.5367, 0.4633, 0], ["Co", "3k", 0.197, 0.803, 0.5], ["Ni", "1a", 0, 0, 0], ["P", "1c", "1/3", "2/3", 0], ["P", "3k", 0.8223, 0.1777, 0.5]], "relaxed_in": "r²SCAN", "before_relaxation": {"source": "a calculated one from the Alexandria database", "space_group": "P-6m2", "cell": {"a": 6.579, "c": 3.224}, "sites": [["Co", "3j", 0.537, 0.463, 0], ["Co", "3k", 0.1964, 0.8036, 0.5], ["Ni", "1a", 0, 0, 0], ["P", "1c", "1/3", "2/3", 0], ["P", "3k", 0.8205, 0.1795, 0.5]]}}, "values": {"formation_energy_eV_per_atom": -0.435, "energy_above_hull_meV_per_atom": 44, "cohesive_energy_eV_per_atom": 4.67, "band_gap_eV": 0.0, "states_at_fermi_level_per_eV_per_atom": 0.38, "unenhanced_sommerfeld_coefficient_mJ_per_K2_per_mol_of_atoms": 0.91, "density_g_per_cm3": 7.54, "volume_Å3_per_atom": 10.74, "magnetic_order": "antiferromagnetic", "kind_of_order_is_decided_in_this_method": false, "net_moment_μB_per_formula_unit": 0.0, "dimensions_of_bonding": 3, "is_polar": false, "nearest_neighbours_Å": {"Co–P": 2.13, "Ni–P": 2.57}, "neighbours": {"Co1": "5 P (4 at 2.29 and 1 at 2.30 Å) and 6 Co (2 at 2.54 and 4 at 2.58 Å)", "Co2": "4 P (2 at 2.13 and 2 at 2.22 Å), 6 Co (4 at 2.58 and 2 at 2.67 Å) and 2 Ni at 2.74 Å [CoP₄ tetrahedron, angles 92 to 113°]", "Ni": "6 P at 2.57 Å and 6 Co at 2.74 Å [NiP₆ trigonal prism]", "P1": "9 Co (6 at 2.22 and 3 at 2.30 Å)", "P2": "6 Co (2 at 2.13 and 4 at 2.29 Å) and 2 Ni at 2.57 Å"}, "shortest_distances_of_other_pairs_Å": {"Ni–Ni": 3.2}, "lowest_mixture_of_other_formulas": [{"formula": "Co2P", "space_group": "Fm-3m", "share_of_atoms": 0.545, "formation_energy_eV_per_atom": -0.455, "structure_is_by_analogy": true}, {"formula": "CoNiP", "space_group": "P-62m", "share_of_atoms": 0.273, "formation_energy_eV_per_atom": -0.51, "structure_is_from": "the Materials Project"}, {"formula": "CoP", "space_group": "Pnma", "share_of_atoms": 0.182, "formation_energy_eV_per_atom": -0.505, "structure_is_from": "the Materials Project"}], "energy_above_that_mixture_meV_per_atom": 44}, "notes_on_the_results": {"notes": ["Through its 5 P, Co1 shares edges with 8 Co and 2 Ni, and corners with 12 Co (Co–P–Co 120 to 134°) and 4 Ni. Through its 4 P, Co2 shares edges with 6 Co and 2 Ni, and corners with 14 Co (Co–P–Co 92 to 139°). Through its 6 P, Ni shares faces with 2 Ni, edges with 12 Co, and corners with 12 Co.", "The formation energy is relative to ferromagnetic fcc Co (lower in r²SCAN than its usual form), ferromagnetic fcc Ni and black P (measured enthalpies usually start from red P or else from white P, which lies higher).", "The Co₂P in the mixture lies 50 meV per atom below a measured form, which is in space group Pnma (COD 9009202).", "The relaxed crystal is itself among the listed phases, one from Alexandria.", "The magnetic order is undecided, since the lowest states are too close to rank with confidence."]}, "run_times": {"relaxation_and_ground_state": ["The learned potential PET-OMat, first guess at the structure, which DFT may not use (11 atoms): 13 s on 4 vCPUs (AMD EPYC).", "r²SCAN single point, 4 runs (11 atoms): from 11 s (432 k-points, light settings) to 20 s (432 k-points, spin-polarised, light settings) on 4 vCPUs (AMD EPYC), summing to 66 s.", "r²SCAN single point, 11 runs (spin-polarised): from 14 s (11 atoms, 960 k-points) to 50 s (22 atoms, 512 k-points) on 16 vCPUs (AMD EPYC), summing to 4.6 min.", "r²SCAN relaxation (11 atoms, 432 k-points, spin-polarised, 5 steps): 21 s on 16 vCPUs (AMD EPYC).", "r²SCAN single point with band energies (22 atoms, 512 k-points, bands at 152 k-points, spin-polarised): 1.9 min on 16 vCPUs (AMD EPYC).", "Together these used 1.9 vCPU-hours."]}}